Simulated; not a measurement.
{"formula": "SrAu2Ga2", "space_group": "P4/nmm", "property": "surface energy and work function", "of": {"face": "(1 1 2)", "termination": "AuGa, with Sr2Au2Ga2 at 0.67 Å beneath it as cut"}, "method": {"name": "r²SCAN on a slab", "program": "dft", "known_error": "In our r²SCAN tests, work functions were 0.2 eV too low on average and up to 0.7 (37 faces of 16 crystals), and five elements' mean surface energies within 21% of measurement; compounds' are untested."}, "notes": ["The surface stress is rough: in our test on one face of a metal, it went from 0.8 to 1.9 N/m with the mesh and the thickness.", "The cut breaks 10.2 Au–Ga (2.61 to 2.63 Å), 10.2 Sr–Au (3.43 to 3.47 Å), 10.2 Sr–Ga (3.45 Å), 2.6 Au–Au (3.19 Å) and 2.6 Ga–Ga (3.19 Å) bonds per nm², for the two new faces together.", "The slab is bare and stoichiometric. A learned potential (PET-OMat) chose its cut and starting positions, from which r²SCAN relaxed it. A reconstruction may have been missed, and no other thickness was tried.", "The values leave out spin–orbit coupling."], "structure": {"origin_choice": 2, "cell": {"a": 4.512, "c": 10.5}, "sites": [["Sr", "2c", 0.25, 0.25, 0.2509], ["Au", "2a", 0.75, 0.25, 0], ["Au", "2c", 0.25, 0.25, 0.6286], ["Ga", "2b", 0.75, 0.25, 0.5], ["Ga", "2c", 0.25, 0.25, 0.8742]], "relaxed_in": "r²SCAN", "starting_structure": "a calculated one from the Materials Project", "slab": {"atoms": 40, "thickness_A": 10.9, "surface_cell": {"a": 6.38, "b": 12.29, "gamma": 90.0}}}, "values": {"surface_energy_J_per_m2": 0.77, "work_function_eV": 3.6, "tensile_surface_stress_averaged_over_directions_N_per_m": 0.8, "outer_atoms_move_out_from_slab_middle_A": {"Au": -0.46, "Ga": -0.01}}, "ground_state": {"method": "r²SCAN", "program": "dft", "energy_above_hull_meV_per_atom": 0, "magnetic_order": "none"}, "run_times": {"this_property": ["The learned potential PET-OMat, first guess at the structure, which DFT may not use (10 atoms): 10 s on 4 vCPUs (AMD EPYC).", "The learned potential PET-OMat, screening and relaxations of candidate slabs, 3 runs (at most 112 atoms): from 45 s (1 face) to 8.1 min (13 faces) on 16 vCPUs (AMD EPYC), summing to 9.8 min.", "r²SCAN relaxation in a fixed cell (40 atoms, 18 k-points, cell with vacuum, 5 steps): 4 s on one H100 GPU.", "r²SCAN single point, 3 runs: from 48 s (10 atoms, 1,080 k-points) to 2.4 min (40 atoms, 45 k-points, cell with vacuum) on 4 vCPUs (Intel Xeon 6975P-C), summing to 5.3 min.", "r²SCAN relaxation in a fixed cell, 3 runs (cell with vacuum): from 26 s (20 atoms, 64 k-points, 4 steps) to 59 s (30 atoms, 32 k-points, 5 steps) on 16 vCPUs (AMD EPYC), summing to 2.2 min.", "r²SCAN single point, 5 runs: from 15 s (10 atoms, 1,008 k-points) to 52 s (40 atoms, 81 k-points, cell with vacuum) on 16 vCPUs (AMD EPYC), summing to 2.7 min.", "Together these used 4.3 vCPU-hours and 4 s of an H100.", "These runs were for 4 cuts of its faces together."]}}